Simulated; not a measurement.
{"formula": "Y3Ag2Zn4", "space_group": "C2/m", "property": "optical response and colour of a metal", "method": {"name": "r²SCAN", "program": "dft", "known_error": "In our tests on 21 metals, its reflectance near 633 nm missed the measured one by 4 percentage points in the median, but by 19 to 28 in copper, TiN and AuAl₂, and in an earlier test by 38 in VN."}, "notes": ["The spectrum is that of independent particles, without local fields or spin–orbit coupling. The free electrons' damping isn't calculated, but taken as 0.1 eV. The transitions between bands are smeared by 0.1 eV, and their lifetimes, which would smooth peaks and dips, are left out.", "A reflectance is a flat surface's at normal incidence, and the colour is that of its mirror reflection in daylight. They and ε are means over polarisations. The film is free-standing and has that mean ε, and the sunlight is AM1.5G. The sphere is far smaller than the wavelength, and a value for a range is a mean over photon energy.", "r²SCAN puts the filled d bands of Ag too high, so any transitions from them begin too low, in a true metal by some tenths of an eV.", "The lowest plasmon is taken as the first energy at which ε₁ rises through zero with an ε₂ under 2, or under 5 if that zero is sharp. The strongest peak of energy loss can lie far higher. Over 8 eV ε₁ often grazes zero, so the plasmon can be many eV wide, and another zero could have counted. Its energy hasn't been tested against measurement."], "structure": {"cell": {"a": 10.579, "b": 4.494, "c": 8.561, "beta": 113.65}, "sites": [["Y", "2a", 0, 0, 0], ["Y", "4i", 0.3294, 0, 0.3351], ["Ag", "4i", 0.3929, 0, 0.727], ["Zn", "4i", 0.0448, 0, 0.3848], ["Zn", "4i", 0.2727, 0, 0.9459]], "relaxed_in": "r²SCAN", "starting_structure": "a calculated one from the Alexandria database"}, "values": {"unscreened_plasma_energy_of_free_electrons_eV": 4.46, "least_unscreened_plasma_energy_over_polarisations_eV": 4.25, "polarisation_of_plasmon_and_onset": "none, as they are those of the mean ε", "lowest_plasmon_eV": 12.43, "interband_onset_eV": null, "reflectance_percent": {"450 nm": 39, "550 nm": 64, "633 nm": 71, "650 nm": 72}, "permittivity_at_633_nm": {"ε1": -10, "ε2": 9.4}, "interband_ε2": {"0.5 eV": 85, "0.75 eV": 51, "1 eV": 28, "1.25 eV": 19, "1.5 eV": 16, "2 eV": 8.6, "3 eV": 4.8, "5 eV": 7.1}, "plasmonic_quality_−ε1/ε2_at_633_nm": 1.1, "colour_CIELAB": {"L*": 84, "a*": -2, "b*": 23, "C*": 23}, "sunlight_absorbed_by_an_opaque_piece_percent": 32, "daylight_through_a_10_nm_film_percent": 47, "width_of_hyperbolic_range_eV": 0.0, "absorption_of_a_small_sphere_in_water_um2_per_um3": {"400 to 700 nm": 36, "700 to 1350 nm": 4.7}, "mean_interband_ε2_from_800_to_2500_nm": 36}, "ground_state": {"method": "r²SCAN", "program": "dft", "energy_above_hull_meV_per_atom": 33, "magnetic_order": "none"}, "notes_on_the_results": {"notes": ["The free electrons' plasma energy is 4.46 eV (4.6 nearly perpendicular to the ab plane, 4.6 along b and 4.2 at 6° from a). The mean ε₁ first rises through zero at 3.08 eV, but with an ε₂ of 4.9 that is too damped to count as a plasmon. With such a loss a zero counts only if its width is under a fifth of its energy, and this one's width is 2.17 eV. The lowest zero that is sharp, or has little loss, is the plasmon at 12.43 eV.", "Up to 8 eV, the mean ε₂ of the transitions between bands has a local peak of 9.2 at 4.3 eV. It is already over 1 at 0.3 eV, the lowest energy that is looked at, so no onset is given. A clear window, in which it stays under 1 just above the plasmon, is looked for only where the plasmon lies under 5 eV.", "At 633 nm, depending on the polarisation, the reflectance runs from 67 to 73%, a contrast of 6 points.", "Between 0.5 and 5 eV, a small sphere of it in water absorbs with its most prominent peak at 2.55 eV, where its cross-section for each volume is 53 μm² per μm³ and ε is −2.9 + 4.1i for the polarisation that absorbs most. The sphere's plasmon needs ε₁ near −3.5 and a small ε₂.", "From 2.81 eV to 3.88 eV, ε₁ is negative for one polarisation and positive for another, and that is the widest of several such stretches. But to count as hyperbolic it has to be larger in size than ε₂ in both, and no such range is 0.05 eV wide. Within that stretch it comes nearest at 3.09 eV, where ε is −3.2 + 6.5i at 48° from a and 2.0 + 4.1i at 24° from c."]}, "run_times": {"this_property": ["r²SCAN single point with independent-particle optics (9 atoms, 375 k-points, 130 bands, k·p interpolation between the k-points): 56 s on 16 vCPUs (AMD EPYC)."]}}